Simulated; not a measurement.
{"formula": "TbIr2Si2", "space_group": "I4/mmm", "property": "Mössbauer parameters", "of": {"nucleus": "193Ir"}, "method": {"name": "r²SCAN", "program": "our DFT code", "known_error": "These runs use's own PAW data, which differ from the ground state's."}, "notes": ["Spin–orbit coupling is left out, which can move the gradients at and beside Ir. In our tests it moved some heavy elements' by next to nothing, and Bi's in Bi₂Se₃ by over half.", "The remaining notes are on the crystal's structure and ground state.", "Tb is calculated as trivalent, with its 4f electrons held in the core, so their moment and levels are left out. Its PAW file is pslibrary's, regenerated with an added f projector that was set by agreement with VASP.", "The ground state's values with spin–orbit coupling are our DFT code's without it, plus the changes that VASP finds in r²SCAN, since our DFT code can't add it with our PAW files that hold 4f electrons in the core."], "caution": "The crystal's structure or ground state is in some doubt; see the notes after the results.", "structure": {"cell": {"a": 4.063, "c": 9.941}, "sites": [["Tb", "2a", 0, 0, 0], ["Ir", "4d", 0, 0.5, 0.25], ["Si", "4e", 0, 0, 0.3777]], "relaxed_in": "r²SCAN", "starting_structure": "a measured one from the Crystallography Open Database"}, "values": {"sites": {"Ir": {"isomer_shift_mm_per_s": -0.09, "quadrupole_splitting_mm_per_s": -0.42, "Vzz_1e21_V_per_m2": -2.73, "asymmetry": 0, "Vzz_axis": "along c"}}}, "ground_state": {"method": "r²SCAN", "program": "our DFT code", "energy_above_hull_meV_per_atom": 0, "magnetic_order_without_4f_moments": "none"}, "notes_on_the_results": {"notes": ["The parameters are for atoms at rest. Velocities are for the γ ray of 73 keV. The splitting has the sign of eQVzz, for the ground level's tabulated quadrupole moment Q of +751 mb (Stone, IAEA, INDC(NDS)-0833, 2021).", "By Löwdin's projections in our DFT code, Ir's d orbitals hold 8.09 electrons, and dxy + dx²−y² − (dxz + dyz)/2 − dz² is −0.14, with z along the axis of Vzz. These counts move charge from anions to cations, so they compare only between sites with like neighbours, and to about 0.03 electron. A positive imbalance makes Vzz more positive, but uneven p orbitals, which aren't counted, often outweigh it.", "The isomer shift is against Ir metal, from the density at the nucleus by a straight line that is fitted to the measured shifts of 7 sites. So few sites make the known error itself unsure, and five of them are complex ions, which we calculated in salts of our own choice. Any hyperfine field from the 4f moments of Tb is left out.", "The remaining notes are on the crystal's structure and ground state.", "Learned potentials relaxed some other structures of this formula and put them higher, and DFT didn't calculate them, so one may still be lower."]}, "run_times": {"this_property": ["Our DFT code, r²SCAN single point with electric field gradients (5 atoms, 4,800 k-points): 19 s on 4 vCPUs (Intel Xeon).", "Our DFT code, r²SCAN single point with electric field gradients on a coarser k-mesh as a check (5 atoms, 2,304 k-points): 13 s on 4 vCPUs (Intel Xeon).", "Our DFT code, r²SCAN single point (5 atoms, 1,125 k-points): 11 s on 4 vCPUs (AMD EPYC).", "Together these used 2.9 vCPU-minutes."]}}